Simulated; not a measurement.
{"formula": "InVSe3", "space_group": "P2_1/m", "property": "electric field gradients and quadrupole couplings", "method": {"name": "r²SCAN", "program": "dft", "known_error": "In our tests on 74 crystals, none a known magnet or with a U, 83 quadrupole couplings lay typically 10% from the measured ones, but small ones can be far off, and in four salts with nearly degenerate d orbitals Fe's Mössbauer splittings were mostly 1.6 to 3 times too large."}, "notes": ["The gradients are for atoms at rest. Vzz is the tensor's principal value of largest size. A coupling is the size of eQVzz/h, for the isotope's tabulated quadrupole moment Q (Stone, IAEA, INDC(NDS)-0833, 2021). A site's number counts its element's sites in the structure's order.", "Spin–orbit coupling is left out, which can move the gradients at and beside In. In our tests it moved some heavy elements' by next to nothing, and Bi's in Bi₂Se₃ by over half.", "The gradients are those of the magnetic state, whose order, uneven filling of the orbitals or slight distortion can give a site a gradient or an asymmetry that the structure's symmetry forbids. Where it makes a site's atoms differ, the largest is given. An NQR line leaves out the hyperfine field of that order, which would split it.", "The remaining notes are on the crystal's structure and ground state.", "r²SCAN can choose the wrong magnetic order, or give one to a crystal that really has none."], "caution": "The crystal's structure or ground state is in some doubt; see the notes after the results.", "values": {"sites": {"In": {"Vzz_1e21_V_per_m2": -13.7, "asymmetry": 0.12, "Vzz_axis": "towards a neighbouring Se", "isotope": "115In", "quadrupole_coupling_size_MHz": 256, "highest_NQR_line_MHz": 42.7}, "V": {"Vzz_1e21_V_per_m2": 4.34, "asymmetry": 0.14, "isotope": "51V", "quadrupole_coupling_size_MHz": 5.45, "highest_NQR_line_MHz": 1.17}, "Se1": {"Vzz_1e21_V_per_m2": 5.76, "asymmetry": 0.02}, "Se2": {"Vzz_1e21_V_per_m2": 26.7, "asymmetry": 0.31}, "Se3": {"Vzz_1e21_V_per_m2": -7.87, "asymmetry": 0.05}}}, "structure": {"cell": {"a": 6.89, "b": 3.898, "c": 9.008, "beta": 94.38}, "sites": [["In", "2e", 0.1764, 0.25, 0.3993], ["V", "2e", 0.4213, 0.25, 0.8682], ["Se", "2e", 0.0687, 0.25, 0.6803], ["Se", "2e", 0.5203, 0.25, 0.3194], ["Se", "2e", 0.7379, 0.25, 0.9958]], "relaxed_in": "r²SCAN", "starting_structure": "a calculated one from the Alexandria database"}, "ground_state": {"method": "r²SCAN", "program": "dft", "energy_above_hull_meV_per_atom": 54, "magnetic_order": "antiferromagnetic"}, "notes_on_the_results": {"notes": ["By Löwdin's projections, In's p orbital along the axis of Vzz holds 0.57 electrons, and the two across it 0.48 each on average. These counts move charge from anions to cations, so they compare only between sites with like neighbours, and to about 0.03 electron. In our tests an imbalance of under 0.2 electron followed the gradient poorly.", "The remaining notes are on the crystal's structure and ground state.", "Without a U, the gap in r²SCAN of a compound with moments on an open d shell can be several times too narrow."]}, "run_times": {"this_property": ["r²SCAN single point with electric field gradients (20 atoms, 210 k-points, spin-polarised): 2.2 min on 16 vCPUs (AMD EPYC).", "r²SCAN single point (20 atoms, 210 k-points, spin-polarised): 1.9 min on 16 vCPUs (AMD EPYC).", "Together these used 67 vCPU-minutes."]}}